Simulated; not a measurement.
{"formula": "V3PdPt12", "space_group": "P4/mmm", "property": "relaxed structure and formation energy", "method": {"name": "r²SCAN", "program": "our DFT code", "known_error": "On magnetic metals in our tests, it missed measured formation enthalpies by 0.08 eV per atom and volumes by 2% on average. Its competing phases and elements may have used any of our builds. Put on one zero, their energies agreed within 0.13 meV per atom in nine of ten, but about one magnetic run in fifty ended in another state."}, "notes": ["A learned potential took the relaxation's first steps, and DFT finished it. No distortion of lower symmetry was looked for, except any that an order of spins or orbitals brings, so the crystal may be unstable against one.", "The values with spin–orbit coupling rest on a further run, with no atom moved and the spins started along c. All the others leave it out. In our tests on six compounds, our DFT code and VASP differed by 0.01 eV per atom on average in the coupling's effect on the formation energy.", "The hull is built from a list of measured and predicted phases of these elements, in the same method. Most of those were relaxed by a learned potential and then loosely by DFT, which in a few left the potential's cell as it was.", "In our tests the cohesive energies of 22 transition metals missed by 0.4 eV per atom on average, and a compound carries its elements' errors in proportion.", "The states at the Fermi level are averaged over about 0.1 eV.", "A label such as V1 counts that element's sites, in the structure's order.", "The formation energy is relative to bcc V, fcc Pd (ferromagnetic in r²SCAN, unlike the real metal; the moments lower that metal by about 10 meV per Pd atom) and fcc Pt.", "Our list of phases has no other structure of this formula, so none was compared.", "r²SCAN can give a metal moments that are too large, or that the real one lacks, and can choose the wrong order."], "caution": "Some of these results are doubtful; see the notes after them.", "values": {"formation_energy_eV_per_atom": -0.424, "energy_above_hull_meV_per_atom": 3, "cohesive_energy_eV_per_atom": 5.82, "band_gap_eV": 0.0, "states_at_fermi_level_per_eV_per_atom": 1.0, "unenhanced_sommerfeld_coefficient_mJ_per_K2_per_mol_of_atoms": 2.36, "density_g_per_cm3": 18.16, "volume_Å3_per_atom": 14.86, "magnetic_order": "antiferromagnetic", "kind_of_order_is_decided_in_this_method": false, "net_moment_μB_per_formula_unit": 0.0, "formation_energy_with_spin_orbit_eV_per_atom": -0.41, "band_gap_with_spin_orbit_eV": 0.0, "states_at_fermi_level_with_spin_orbit_per_eV_per_atom": 0.98, "dimensions_of_bonding": 3, "is_polar": false, "nearest_neighbours_Å": {"V–Pt": 2.66, "Pt–Pt": 2.73, "Pd–Pt": 2.75}, "neighbours": {"V1 and V2": "12 Pt at 2.66 to 2.82 Å [cuboctahedron]", "Pd": "12 Pt (4 at 2.75 and 8 at 2.83 Å) [cuboctahedron]", "Pt1, Pt3 and Pt4": "8 Pt at 2.73 to 2.75 Å and 4 V at 2.75 to 2.82 Å [cuboctahedron]", "Pt2": "4 Pd at 2.75 Å and 8 Pt at 2.83 Å [cuboctahedron]", "Pt5": "2 V at 2.66 Å, 8 Pt (2 at 2.73, 4 at 2.75 and 2 at 2.83 Å) and 2 Pd at 2.83 Å [cuboctahedron]"}, "shortest_distances_of_other_pairs_Å": {"V–Pd": 3.87, "V–V": 3.89, "Pd–Pd": 3.89}, "lowest_mixture_of_other_formulas": [{"formula": "V2PdPt9", "space_group": "P4/mmm", "share_of_atoms": 0.75, "formation_energy_eV_per_atom": -0.394, "structure_is_from": "Alexandria"}, {"formula": "VPt3", "space_group": "Pm-3m", "share_of_atoms": 0.25, "formation_energy_eV_per_atom": -0.524, "structure_is_from": "the Materials Project"}], "energy_above_that_mixture_meV_per_atom": 3}, "structure": {"cell": {"a": 3.893, "c": 15.691}, "sites": [["V", "1a", 0, 0, 0], ["V", "2g", 0, 0, 0.2535], ["Pd", "1b", 0, 0, 0.5], ["Pt", "1c", 0.5, 0.5, 0], ["Pt", "1d", 0.5, 0.5, 0.5], ["Pt", "2h", 0.5, 0.5, 0.2468], ["Pt", "4i", 0, 0.5, 0.1238], ["Pt", "4i", 0, 0.5, 0.3692]], "relaxed_in": "r²SCAN", "before_relaxation": {"source": "a guess, made by putting other elements into another crystal's structure, and relaxing or resizing it with learned potentials", "space_group": "P4/mmm", "cell": {"a": 3.903, "c": 15.647}, "sites": [["V", "1a", 0, 0, 0], ["V", "2g", 0, 0, 0.2538], ["Pd", "1b", 0, 0, 0.5], ["Pt", "1c", 0.5, 0.5, 0], ["Pt", "1d", 0.5, 0.5, 0.5], ["Pt", "2h", 0.5, 0.5, 0.2479], ["Pt", "4i", 0, 0.5, 0.1248], ["Pt", "4i", 0, 0.5, 0.3699]]}}, "notes_on_the_results": {"notes": ["The relaxed crystal is itself among the listed phases, one built by analogy with a form of Mn₃PdPt₁₂.", "The magnetic order is undecided, since the lowest states are too close to rank with confidence."]}, "run_times": {"relaxation_and_ground_state": ["The learned potential PET-OMat, first guess at the structure, which DFT may not use (16 atoms): 8 s on 4 vCPUs (AMD EPYC).", "Our DFT code, r²SCAN single point, 4 runs (16 atoms): from 22 s (32 k-points, spin-polarised) to 71 s (200 k-points, spin-polarised, light settings) on 4 vCPUs (Intel Xeon), summing to 2.9 min.", "Our DFT code, r²SCAN single point, 19 runs (spin-polarised): from 10 s (16 atoms, 243 k-points, light settings) to 2.3 min (32 atoms, 128 k-points, light settings) on 16 vCPUs, summing to 16 min.", "Our DFT code, r²SCAN relaxation (16 atoms, 196 k-points, spin-polarised, 5 steps): 25 s on 16 vCPUs (AMD EPYC).", "Our DFT code, r²SCAN single point with band energies (32 atoms, 576 k-points, bands at 77 k-points, spin-polarised): 2.3 min on 16 vCPUs (AMD EPYC).", "Our DFT code, r²SCAN single point with density of states (32 atoms, 64 k-points, 512-point k-mesh for the density of states, spin-polarised): 45 s on 16 vCPUs (AMD EPYC).", "Our DFT code, r²SCAN+SOC single point with density of states (32 atoms, 64 k-points, 512-point k-mesh for the density of states): 4.3 min on 16 vCPUs (AMD EPYC).", "Together these used 6.6 vCPU-hours."]}}